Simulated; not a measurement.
{"formula": "CrTeCl", "space_group": "P3m1", "property": "Bader charges", "method": {"name": "r²SCAN+rVV10, with Bader's analysis of the density", "program": "our DFT code", "known_error": "In our tests on over 100 crystals, our DFT code's and VASP's mean charges of an element differed by 0.01 e in the median, and by about 0.3 e at most, in perchlorates, where our DFT code's match a calculation with all the electrons."}, "notes": ["A Bader charge is not an oxidation state: in a salt it's usually smaller, and in an alloy it also counts how the atoms share the space.", "Our own script averages the atoms' charges, and gives any maximum of the density on a bond between two like atoms of a non-metal or metalloid to those atoms.", "The values leave out spin–orbit coupling.", "The remaining notes are on the crystal's structure and ground state.", "Without a U, the gap in r²SCAN+rVV10 of a compound with moments on an open d shell can be several times too narrow.", "With spin–orbit coupling a gap in r²SCAN+rVV10 is usually too narrow, so it needn't be nearer the real one than the gap without.", "r²SCAN+rVV10 can choose the wrong magnetic order, or give one to a crystal that really has none."], "values": {"mean_charges_e": {"Cr": 1.17, "Te": -0.49, "Cl": -0.68}, "mean_basin_volumes_Å3": {"Cr": 11.4, "Te": 34.4, "Cl": 27.5}}, "structure": {"cell": {"a": 3.694, "c": 12.424}, "sites": [["Cr", "1a", 0, 0, 0], ["Cr", "1b", "1/3", "2/3", 0.458], ["Te", "1a", 0, 0, 0.5865], ["Te", "1c", "2/3", "1/3", 0.8713], ["Cl", "1b", "1/3", "2/3", 0.1092], ["Cl", "1c", "2/3", "1/3", 0.3486]], "relaxed_in": "r²SCAN+rVV10", "starting_structure": "a calculated one from the Alexandria database"}, "ground_state": {"method": "r²SCAN+rVV10", "program": "our DFT code", "energy_above_hull_meV_per_atom": 14, "magnetic_order": "antiferromagnetic"}, "notes_on_the_results": {"notes": ["The remaining notes are on the crystal's structure and ground state.", "The crystal's relaxation began in space group Cm with 6 atoms in the primitive cell, and ended within 0.03 Å of the higher symmetry of space group P3m1."]}, "run_times": {"this_property": ["Our DFT code, r²SCAN+rVV10 single point with Bader charges (12 atoms, 120 k-points, spin-polarised): 14 s on 16 vCPUs (AMD EPYC)."]}}